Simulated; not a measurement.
{"property": "XPS core-level shifts at a defect", "host": "zircon, ZrSiO₄", "formula": "ZrSiO4", "space_group": "I4_1/amd", "defect": "F on a site of O", "symbol": "F_O(+1)", "charge": 1, "series": ["Core-level shifts of the host's atoms around a guest on a site of O in zircon, ZrSiO₄"], "method": "Every value is calculated by DFT, and not measured, in the plane-wave PAW program VASP 6.6.1. The cell has 180 sites, on a lattice from r²SCAN in our DFT code, with one mean-value k-point, a cutoff of 410 eV and the PAW files F, O, Si_GW and Zr_sv. The start is the lowest state of this charge in an earlier search of many sites, shapes and spins, in r²SCAN and HSE06. Its relaxation is in the meta-GGA r²SCAN, as a closed shell. That state's bonds, charges and core levels are used to choose at most three atoms, within 5.5 Å of the defect. On that structure, r²SCAN, the screened hybrid HSE06 and the GGA PBEsol give each one's binding energy as the difference of two total energies (ΔSCF), without and with a whole core hole. Its electron leaves the cell, the valence electrons relax, and the atoms and the other core electrons are held. The hole has no spin, and there is no spin–orbit coupling. Such an energy holds a constant of the PAW file, so only its shift is given, from a reference in the same supercell. Our own code aligns each cell with the perfect one by its far atoms' core levels, and takes out the potential of a charged defect's images, as Kumagai and Oba's point charges (Phys. Rev. B 89, 195205) in the crystal's calculated static permittivity. Bader charges are from critic2, with the smooth valence density summed in the whole density's basins, so they can differ from all-electron ones. The warm-ups start from neutral atoms' density, which in a charged cell draws a harmless warning from VASP's mixer (BRMIX).", "definitions": "A positive shift is to a higher binding energy. It's that between two peaks of one sample, with one Fermi level, in the limit of few defects. A defect that moves the Fermi level also moves all the peaks together, which isn't counted. A charged defect's own potential is counted, with no screening by free carriers or by a nearby defect of the other sign. The initial-state part is from the Kohn–Sham core level in the ground state, and the screening part is the rest, which is negative where the electrons screen the hole better than at the reference. The final state is the one that an SCF with a closed shell reached, and there are no satellites, widths or intensities. Few atoms lie beside a dilute defect, so a shift doesn't show that its peak could be seen. A small v is a vacancy.", "lab_check": "This method missed its lab check, whose mark was a mean miss of 25%. On 36 shifts of a host's atom with one or two known bonds changed, r²SCAN's mean miss was 0.63 eV, or 56% of the measured shifts' mean size (59% in HSE06 and 52% in PBEsol). Of the 34 that were measured at 0.3 eV or more, it gave 33 the right sign and 1 almost no shift, but it gave the smaller shift of Si–H in silicon the wrong sign. All are lines of O, C, Si, Ge or As, so no metal's line was checked, and none was measured at a lone defect in a bulk crystal. They are of the same bond at a surface, at an interface or in a film, where its strain, screening and charge differ. Our shift was too large in 13 of the 14 where our defect was charged (mostly O–H), and too small in 15 of the 22 where it was neutral. On 6 shifts between two forms of a guest, mostly in heavily doped or implanted samples, r²SCAN's mean miss was 2.55 eV (89%), with every sign right. Most of that miss is from two shifts in SiO₂ between forms of opposite charge, which it made about 2.5 times too large.", "known_error": "In our tests in r²SCAN, a cell about twice as large moved 35 shifts at 16 charged defects by a mean 0.02 eV (1.5% of their mean size) and at most 0.08, and 12 shifts at 6 neutral ones by a mean 0.04 eV (6%) and at most 0.15, at a deep defect in silicon. A cutoff of 600 eV with harder PAW files for the light elements moved 20 shifts by a mean 0.01 eV (0.7%). Like atoms' core levels in the perfect cells differ by up to 0.04 eV, and mostly by under 0.01, so a shift of under 0.1 eV means little. Searching 61 defects again, with three times the random moves, found a lower state at 7 of their 183 stable charges (4%).", "notes": ["F's own line isn't given, as this defect is the reference for F's other forms in this crystal.", "In our tests on a few gas molecules, the frozen core of this PAW file for Si made Si 2p shifts about 10% larger than all-electron ΔSCF's in PySCF with bonds to F or Cl, and about 20% with bonds to O."], "lines": [{"line": "Zr 3d", "atom": "Zr3", "which": "the Zr whose bonds the defect changes most, or one of several such, which is on or near a site of its own, 2.3 Å from the nearest part of the defect", "neighbours_in_r²SCAN": "7 O at 2.04 to 2.30 Å and 1 F at 2.31 Å", "Bader_charge_in_r²SCAN_e": 2.74, "against": "the line of Zr in the perfect crystal", "shift_eV": {"r²SCAN": 0.52, "HSE06": 0.55, "PBEsol": 0.51}, "agreement_between_methods": "The three methods agree on the sign. They span 0.04 eV, or 8% of their mean size.", "parts_in_r²SCAN_eV": {"initial_state": 0.53, "screening": -0.01}, "alignment_and_images_included_in_r²SCAN_eV": 0.25, "reference_sites_in_r²SCAN": [{"neighbours": "8 O at 2.13 to 2.28 Å", "Bader_charge_e": 2.75}]}, {"line": "O 1s", "atom": "O4", "which": "of the O at and around the defect, the one with the largest initial-state shift, which is on or near a site of its own, 2.4 Å from the nearest part of the defect", "neighbours_in_r²SCAN": "1 Si at 1.59 Å and 2 Zr at 2.19 to 2.27 Å", "Bader_charge_in_r²SCAN_e": -1.5, "against": "the line of O in the perfect crystal", "shift_eV": {"r²SCAN": 0.82, "HSE06": 0.84, "PBEsol": 0.77}, "agreement_between_methods": "The three methods agree on the sign. They span 0.07 eV, or 9% of their mean size.", "parts_in_r²SCAN_eV": {"initial_state": 0.68, "screening": 0.14}, "alignment_and_images_included_in_r²SCAN_eV": 0.25, "reference_sites_in_r²SCAN": [{"neighbours": "1 Si at 1.62 Å and 2 Zr at 2.13 to 2.28 Å", "Bader_charge_e": -1.48}]}, {"line": "Si 2p", "atom": "Si2", "which": "the Si whose bonds the defect changes most, or one of several such, which is on or near a site of its own, 1.7 Å from the nearest part of the defect", "neighbours_in_r²SCAN": "3 O at 1.59 Å and 1 F at 1.68 Å", "Bader_charge_in_r²SCAN_e": 3.19, "against": "the line of Si in the perfect crystal", "shift_eV": {"r²SCAN": 1.25, "HSE06": 1.29, "PBEsol": 1.18}, "agreement_between_methods": "The three methods agree on the sign. They span 0.11 eV, or 9% of their mean size.", "parts_in_r²SCAN_eV": {"initial_state": 1.12, "screening": 0.13}, "alignment_and_images_included_in_r²SCAN_eV": 0.25, "reference_sites_in_r²SCAN": [{"neighbours": "4 O at 1.62 Å", "Bader_charge_e": 3.19}]}], "structure_in_r²SCAN": {"shape": "One F lies on a 3-fold site of O, with 1 Si at 1.68 Å and 2 Zr at 2.31 to 2.53 Å.", "largest_force_eV_per_Å": 0.03, "triplet_above_the_closed_shell_at_this_structure_and_k_point_eV": 5.33, "nearest_and_most_shifted_atoms": {"columns": "atom, x, y and z (Å from the defect's middle), Bader charge (e), and initial-state shift (eV; O 1s, Si 2p and Zr 3d) from its own site in the perfect crystal, or for one of the defect's own atoms from its reference", "rows": ["F1 0.000 0.000 0.000 -0.87 –", "Si2 0.000 1.354 0.992 +3.19 +1.12", "Zr3 0.000 -2.235 -0.574 +2.74 +0.53", "O4 0.001 2.407 -0.204 -1.50 +0.68", "Zr5 0.001 1.282 -2.180 +2.75 +0.48", "O6 0.001 -0.864 -2.425 -1.49 +0.40", "O7 1.232 1.247 1.993 -1.49 +0.52", "O8 -1.231 1.248 1.995 -1.49 +0.52", "O9 -1.208 -2.098 1.322 -1.48 +0.35", "O10 1.209 -2.100 1.322 -1.48 +0.34", "O11 2.050 1.187 -1.637 -1.48 +0.35", "O12 -2.049 1.189 -1.637 -1.48 +0.35", "O13 -2.078 -2.095 -1.003 -1.48 +0.30", "O14 2.078 -2.097 -1.001 -1.48 +0.31", "Si15 0.001 -2.094 2.414 +3.19 +0.28", "O16 -3.294 -0.003 0.493 -1.49 +0.23", "O17 0.004 -4.235 -0.164 -1.46 +0.56", "O18 -1.213 1.232 -4.016 -1.48 +0.42"]}, "primitive_cell_Å": ["3.3114 3.3114 2.9940", "-3.3114 -3.3114 2.9940", "3.3114 -3.3114 -2.9940"], "supercell_matrix": [[-3, -2, -2], [2, 0, -1], [0, -1, 2]], "nearest_image_Å": 13.8}, "run_times": ["r²SCAN relaxation in VASP, with core levels and a triplet's single point (180 atoms): 1,967 s on 16 vCPUs (Intel Xeon).", "r²SCAN relaxation of the perfect cell in VASP, with core levels (180 atoms): 726 s on 16 vCPUs (AMD EPYC).", "r²SCAN single point in VASP, and its Bader charges in critic2, 2 runs (180 atoms): 317 to 434 s each on 16 vCPUs (AMD EPYC, Intel Xeon).", "r²SCAN single points without a core hole and with each, in VASP, from a semilocal warm-up, 4 runs (180 atoms): 454 to 1,647 s each on 16 vCPUs (AMD EPYC).", "HSE06 single point without a core hole, in VASP, from a semilocal warm-up, 2 runs (180 atoms): 1,585 to 1,639 s each on 16 vCPUs (AMD EPYC, Intel Xeon).", "HSE06 single point with a core hole, in VASP, from a semilocal warm-up, 6 runs (180 atoms): 1,447 to 1,931 s each on 16 vCPUs (AMD EPYC, Intel Xeon).", "PBEsol single points without a core hole and with each, in VASP, from a semilocal warm-up, 4 runs (180 atoms): 409 to 1,501 s each on 16 vCPUs (AMD EPYC).", "PBEsol single point without a core hole, in VASP, from a semilocal warm-up (180 atoms): 254 s on 16 vCPUs (AMD EPYC)."]}